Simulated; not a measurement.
{"formula": "Y2C", "space_group": "R-3m", "property": "relaxed structure and ground state", "method": {"name": "HSEsol", "program": "dft", "in_general": "The crystal is relaxed with density functional theory in a plane-wave PAW code, using HSEsol, a hybrid of PBEsol with a quarter of exact exchange at short range, with spin. DFT starts from a learned potential's guess (PET-MAD or PET-OMat) where that lies near the starting structure, and from the starting structure too where the guess goes far. A few collinear magnetic orders are tried wherever a moment survives, and the relaxation keeps the starting symmetry unless such an order lowers it. All this is at 0 K, for perfectly ordered crystals, without zero-point energy, spin–orbit coupling, a Hubbard U or long-range dispersion forces. Here r²SCAN relaxes each crystal first and searches its magnetic orders. HSEsol then relaxes it again on a coarser k-mesh, and its energy is corrected to the usual mesh by the change that r²SCAN shows between the two. In HSE06, where we tested it, that leaves an error of about 2 meV per atom in an insulator, and up to 20 in a metal. Where both functionals give a crystal no moments and a gap of over 0.15 eV, and r²SCAN shows that the coarser mesh displaces its structure, that is corrected in the same way.", "caveats": ["HSEsol keeps HSE06's screening length, which HSE06's authors chose partly by its agreement with 13 solids' measured band gaps."]}, "notes": ["HSEsol began from r²SCAN's result, and ran on a coarser k-mesh. Its energy is corrected to the usual mesh by the change that r²SCAN shows between the two, which in a metal leaves it uncertain by 5 to 20 meV per atom."], "structure": {"cell": {"a": 3.582, "c": 18.259}, "sites": [["Y", "6c", 0, 0, 0.2604], ["C", "3a", 0, 0, 0]], "relaxed_in": "HSEsol", "starting_structure": "a measured one from the Crystallography Open Database", "before_relaxation": {"space_group": "R-3m", "cell": {"a": 3.625, "c": 17.964}, "sites": [["Y", "6c", 0, 0, 0.2579], ["C", "3a", 0, 0, 0]]}}, "values": {"volume_Å3_per_atom": 22.55, "density_g_per_cm3": 4.66, "formation_energy_eV_per_atom": -0.39, "band_gap_eV": 0.0, "magnetic_order": "ferromagnetic", "net_spin_moment_μB_per_formula_unit": 0.37, "largest_atomic_spin_moment_μB": 0.04}, "measured": ["Measured at an unlisted temperature: a = 3.625 Å and c = 17.964 Å (Maehlen et al., Journal of Alloys and Compounds 351, 151, 2003; COD 1531888). The relaxed volume is 0.8% smaller. In the measured cell, the relaxed fractional coordinates put every atom within 0.05 Å of its measured place."], "notes_on_the_results": {"notes": ["Relaxed Y₂C: space group R-3m, 3 atoms in the primitive cell, 22.55 Å³ per atom, 4.66 g/cm³", "Neighbours: Y has 3 C at 2.46 Å and 9 Y (3 at 3.37 and 6 at 3.58 Å). C has 6 Y at 2.46 Å [CY₆ octahedron, angles 87 to 93°].", "The strongest bonds, judged by their lengths, form layers, and the shortest contact between those is Y–Y at 4.00 Å.", "Formation energy: −0.390 eV per atom, from hcp Y (space group P6_3/mmc, ferromagnetic in the lowest state that our search found in HSEsol, unlike the real metal) and graphite (space group P6_3/mmc).", "Magnetism: ferromagnetic, with a net moment of 0.37 μB per formula unit (μ₀M = 0.064 T). The moments within atomic spheres, whose radii are about 0.4 of each atom's shortest bond and so grow with it, are Y 0.04 μB. This order is the lowest that a search in r²SCAN found from seven collinear starts.", "r²SCAN had relaxed the crystal to 23.18 Å³ per atom.", "Band gap (HSEsol): none, so it is a metal."]}, "run_times": {"this_calculation": ["r²SCAN single point, 14 runs: from 4 s (3 atoms, 196 k-points, spin-polarised) to 20 s (3 atoms, 4,000 k-points, spin-polarised) on 4 vCPUs, summing to 2.0 min.", "r²SCAN relaxation, 2 runs (3 atoms): 4 s (500 k-points, 4 steps) and 9 s (578 k-points, spin-polarised, 6 steps) on 4 vCPUs (AMD EPYC).", "r²SCAN relaxation, 2 runs (3 atoms, 2,916 k-points, 4 steps): 6 s and 8 s (spin-polarised) on 16 vCPUs (AMD EPYC).", "HSEsol single point, 2 runs (3 atoms, 432 k-points): 42 s and 65 s (spin-polarised) on 16 vCPUs (Intel Xeon).", "HSEsol relaxation, 2 runs (3 atoms, 432 k-points): 2.3 min (spin-polarised, 5 steps) and 2.8 min (6 steps) on 16 vCPUs.", "Together these used 2.1 vCPU-hours."]}}